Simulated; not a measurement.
{"formula": "Ba2Ru3O8", "space_group": "C2/m", "property": "band gap", "method": {"name": "HSE06, without phonons or spin–orbit coupling", "program": "dft", "known_error": "In our one test on a magnet of a 4d or 5d metal HSE06's gap was about 2 eV wider than the measured one, and in 44 magnetic insulators of 3d metals it missed by 0.7 eV on average."}, "notes": ["Whether the gap is direct is judged in the zone of the magnetic cell, which is twice as large as the crystal's primitive cell and folds its bands.", "The remaining notes are on the crystal's structure and ground state.", "r²SCAN can choose the wrong magnetic order, or give one to a crystal that really has none."], "caution": "Some of these results are doubtful; see the notes after them.", "values": {"band_gap_eV": 1.93, "gap_type": "indirect, but nearly direct", "least_direct_gap_eV": 1.95}, "structure": {"cell": {"a": 12.1, "b": 6.38, "c": 5.374, "beta": 110.41}, "sites": [["Ba", "4i", 0.2828, 0, 0.822], ["Ru", "2a", 0, 0, 0], ["Ru", "4h", 0, 0.2553, 0.5], ["O", "4i", 0.0884, 0, 0.3999], ["O", "4i", 0.402, 0, 0.5134], ["O", "8j", 0.0894, 0.2137, 0.8784]], "relaxed_in": "r²SCAN", "starting_structure": "a calculated one from the Alexandria database"}, "ground_state": {"method": "r²SCAN", "program": "dft", "energy_above_hull_meV_per_atom": 67, "band_gap_eV": 0.53, "magnetic_order": "antiferromagnetic"}, "notes_on_the_results": {"notes": ["HSE06 can hold up moments and open a false gap in a compound of a 4d or 5d metal that is really a metal, as many ruthenates and molybdates are.", "The remaining notes are on the crystal's structure and ground state.", "In its magnetic order, a distortion strains the crystal by up to 0.4% and shifts atoms by up to 0.03 Å, which is averaged out in the structure that is given.", "The ground state leaves out spin–orbit coupling, which is strong on Ru, and can change or remove the moments, and with them the order and any gap."]}, "run_times": {"this_property": ["HSE06 single point with band energies (26 atoms, 24 k-points, bands at 4 k-points, spin-polarised): 3.0 min on 16 vCPUs (Intel Xeon)."]}}